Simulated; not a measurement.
{"formula": "CaV1.5Rh0.5O4", "space_group": "P2_1/c", "property": "random alloy", "of": {"alloy": "Ca(V1-xRhx)2O4", "x": 0.25}, "method": {"name": "r²SCAN+U (U = 1 eV on V) on a special quasirandom cell of 56 atoms, at 0 K and without the entropy of mixing; the gap is HSE06's without spin–orbit coupling, from that cell's highest filled level to its lowest empty one", "program": "The DFT code, and icet 4.0 for the arrangement", "known_error": "In our tests on seven magnetic oxides of Ti or V, HSE06's gap was 0.9 to 2.2 eV wider than the measured one."}, "notes": ["The gap is that of one small arrangement, whose outermost levels may lie on a few atoms, so it can differ in a larger cell.", "r²SCAN+U can choose the wrong magnetic order for an end member, or give one to a crystal that really has none.", "The cell holds only 4 Rh atoms, so it is a rough stand-in for a random alloy.", "The distances are means over each shared site's 6 nearest atoms.", "Rh is spread evenly over 2 kinds of site, though real atoms may prefer one.", "The formation energy is relative to fcc Ca, fcc Rh, V's fitted energy and O₂'s fitted energy."], "values": {"band_gap_eV": 2.65, "mixing_energy_meV_per_atom": 1.4, "interaction_parameter_eV_per_shared_site": 0.026, "formation_energy_eV_per_atom": -2.543, "net_spin_moment_μB_per_atom": null, "mean_sizes_of_spin_moments_in_atomic_spheres_μB": {"V": 1.49}, "density_g_per_cm3": 5.16, "volume_Å3_per_atom": 10.66, "volume_above_vegards_law_percent": 0.1, "mean_nearest_neighbour_distances_Å": {"V–O": 2.04, "Rh–O": 2.07}}, "structure": {"cell": {"a": 3.042, "b": 10.684, "c": 9.18, "beta": 90.02}, "sites": [["Ca", "4e", 0.2467, 0.1551, 0.2434], [{"V": 0.75, "Rh": 0.25}, "4e", 0.2471, 0.1137, 0.5641], [{"V": 0.75, "Rh": 0.25}, "4e", 0.2499, 0.6034, 0.5827], ["O", "4e", 0.2436, 0.2169, 0.9755], ["O", "4e", 0.252, 0.5728, 0.0823], ["O", "4e", 0.2536, 0.5256, 0.3822], ["O", "4e", 0.2534, 0.6646, 0.7931]], "relaxed_in": "r²SCAN+U", "starting_structure": "one between the relaxed CaV2O4 and CaRh2O4, both begun in the structure of CaV2O4, which is a measured one from the Crystallography Open Database"}, "ground_state": {"method": "r²SCAN+U", "program": "dft", "energy_above_hull_meV_per_atom": 117}, "notes_on_the_results": {"notes": ["Among measured and predicted phases the hull is of CaV2O5 (Pmmn), CaVO3 (P2_1/c) and Rh, and lies 116 meV per atom below the end members in this structure, from which the mixing energy is taken.", "The cell's spins were started in the antiferromagnetic order that was found for CaV2O4, with its ions' orbitals filled as in the end members. No other start was tried, so a lower state may exist, and a real alloy's spins may be disordered. The mixing energy is taken from each end member's own lowest state, which for CaRh2O4 has no moments.", "The cell's net moment of 0.07 μB per atom doesn't count as a value, since it depends on how this one arrangement shares the atoms between the two directions of spin.", "The structure is the supercell's average, in CaV2O4's symmetry, and the atoms lie up to 0.10 Å from its sites. A learned potential took the relaxation's first steps, and DFT finished it."]}, "run_times": {"this_property": ["The learned potential PET-OMat, first guess at the structure, which DFT may not use (28 atoms): 9 s on 4 vCPUs (Intel Xeon).", "r²SCAN+U single point, 123 runs (spin-polarised): from 12 s (28 atoms, 32 k-points) to 2.2 min (28 atoms, 56 k-points, light settings) on 16 vCPUs (AMD EPYC), summing to 84 min.", "r²SCAN+U single point, 7 runs (28 atoms): from 11 s (56 k-points, light settings) to 5.2 min (128 k-points, spin-polarised) on 4 vCPUs, summing to 11 min.", "r²SCAN+U single point, 4 runs (spin-polarised): from 4 s (28 atoms, 40 k-points) to 5 s (56 atoms, 72 k-points) on one H100 GPU, summing to 19 s.", "r²SCAN+U search for the lowest filling of the orbitals, 4 runs (spin-polarised, light settings): from 99 s (56 atoms, 4 k-points) to 5.2 min (28 atoms, 10 k-points) on 4 vCPUs, summing to 14 min.", "r²SCAN+U relaxation, 15 runs (spin-polarised): from 25 s (28 atoms, 144 k-points, 2 steps) to 2.9 min (56 atoms, 45 k-points, 9 steps) on 16 vCPUs, summing to 23 min.", "r²SCAN+U relaxation, 2 runs (spin-polarised): 2.5 min (56 atoms, 16 k-points, 10 steps) and 3.4 min (28 atoms, 40 k-points, 9 steps) on 4 vCPUs.", "r²SCAN+U single point, 2 runs (28 atoms, 56 k-points, spin-polarised, light settings): 64 to 85 s each on 16 vCPUs (AMD EPYC).", "r²SCAN+U single point with band energies, 3 runs (56 atoms, 72 k-points, spin-polarised): from 70 s (bands at 19 k-points) to 2.2 min (bands at 69 k-points) on 16 vCPUs (AMD EPYC), summing to 5.0 min.", "The learned potential PET-MAD, first guess at the structure, which DFT may not use (56 atoms): 18 s on 4 vCPUs (AMD EPYC).", "r²SCAN single point, 4 runs: from 6 s (28 atoms, 120 k-points) to 35 s (56 atoms, 24 k-points, spin-polarised) on 16 vCPUs, summing to 95 s.", "r²SCAN relaxation, 3 runs (56 atoms): from 13 s (12 k-points, 2 steps) to 24 s (12 k-points, 6 steps) on 16 vCPUs, summing to 51 s.", "r²SCAN single point with band energies, 2 runs (28 atoms, 120 k-points): 6 s (bands at 11 k-points) and 11 s (bands at 74 k-points) on 16 vCPUs (AMD EPYC).", "The learned potential PET-OMat, relaxations of the shaken end members, with the choice of their supercell (56 atoms): 53 s on 4 vCPUs (AMD EPYC).", "icet and the learned potential PET-OMat, search for a special quasirandom structure, and its relaxation to start DFT from (56 atoms): 54 s on 4 vCPUs (AMD EPYC).", "r²SCAN+U relaxation (56 atoms, 18 k-points, spin-polarised, 7 steps): 5.8 min on 16 vCPUs (Intel Xeon).", "r²SCAN+U single point (56 atoms, 64 k-points, spin-polarised): 4.2 min on 16 vCPUs (Intel Xeon).", "r²SCAN+U single point with band energies, 2 runs (56 atoms, 64 k-points, spin-polarised): 3.0 min (bands at 45 k-points) and 13 min (bands at 94 k-points) on 16 vCPUs.", "HSE06 single point with band energies (56 atoms, 12 k-points, bands at 3 k-points, spin-polarised): 8.3 min on 32 vCPUs (Intel Xeon).", "Together these used 45 vCPU-hours and 19 s of an H100.", "Its runs, timed or not, include those on its pure end members."]}}